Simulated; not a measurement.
{"what": "the F 1s, In 3d, Ga 2p and O 1s XPS lines at a defect", "defect": "a vacancy of O", "passivant": "F", "place": "1.3 Å into the amorphous InGaZnO₄ from interface 1, amorphous InGaZnO₄ under amorphous SiO₂", "stack": "amorphous SiO₂ on amorphous InGaZnO₄", "series": ["XPS lines: F at the O vacancy of amorphous InGaZnO₄ in a stack of amorphous SiO₂ on amorphous InGaZnO₄, by its depth at interface 1, amorphous InGaZnO₄ under amorphous SiO₂"], "model": "The clean cell has 245 atoms and is 11.0 × 11.0 Å in the plane. It repeats 14 Å of amorphous InGaZnO₄ and 12 Å of amorphous SiO₂, with no vacuum. The periodic stack has 14 Å of amorphous InGaZnO₄ and 12 Å of amorphous SiO₂, with two abrupt interfaces and no hydrogen. Both glasses were melted and quenched together, with walls to keep their cations from mixing, on the learned potential NEP89, and then annealed on the learned potential PET-MAD, while a restraint kept the layers from polarising along the normal. This one was chosen from 8 that r²SCAN relaxed, by their energies, gaps, built-in fields and odd coordinations. r²SCAN aged it by keeping whichever of 644 local disturbances lowered it, and relaxed its atoms and its period at a fixed area. The disorder of so small a cell leaves a built-in field of about 0.6 V/nm in the amorphous SiO₂, in r²SCAN. It is one model of many possible local structures.", "method": "XPS binding energies by ΔSCF in VASP 6.6.1, with plane waves to 420 eV and PAW potentials, in the screened hybrid HSE06, the meta-GGA r²SCAN and the GGA PBEsol, each self-consistent. A binding energy is the total energy with one core electron taken from one atom, less the ground state's, with the atoms held. The valence electrons relax about the hole. The hole is spherical and has no spin, and the other core electrons are frozen, so there are no multiplets, spin–orbit splittings, satellites or widths. The structures were relaxed beforehand in our DFT code's HSE06. The runs have the one k-point (¼, ¼, ¼). The electron leaves the cell, and the hole's periodic images are removed by this study's own solution of Komsa and Pasquarello's model, with the layers' calculated optical permittivities. That leaves a lone hole at its nearest interface, with the thick layer on each side going on for ever, and with any layer of under 8.5 Å between them as it is. No layer has free carriers. The defect has the lowest form that a search found near its site, from starts that were built by rule or proposed by learned potentials. It's named as it was built, and its bonds show what it became. Only a few of the added and near atoms have a hole. Most near ones were picked for a bond to an added atom or for the largest change of their potential in our DFT code, so they aren't typical. Each charge has the spin that a search for lower electronic states found in our DFT code, and keeps it with the hole. Of the charges that stayed at the defect, those given are up to three that HSE06 has lowest as the Fermi level crosses the upper half of the gap of amorphous InGaZnO₄, with the one at its top, and the neutral one of a bare O vacancy. None under −4 was tried, and those over +4 only for some impurities and added protons. The defect's own images are removed by that model too, with static permittivities, and its cell is lined up with the clean stack at the far atoms. The PAW files are F, Ga_d, In_d, O, Si_GW and Zn. VASP's warning from BRMIX comes once, as a charged cell's run starts from neutral atoms' densities, and is harmless there. Where mixing didn't settle, a run went on by direct minimisation, and any error from FEXCP is that first try's.", "known_errors": "Against measurements, this study's HSE06 values (r²SCAN's at metals) were off on average by 0.32 eV (28.4%) in 55 shifts of atoms at interfaces or defects (with the right sign in 50 of the 51 of 0.3 eV or more), 0.33 eV (12.1%) in 16 shifts between layers (with the right sign in 16 of the 16 of 0.3 eV or more) and 0.42 eV (42% of a typical shift of 1 eV) in 38 lines counted from another element's or from a metal's Fermi level. Our marks are 25% with nine right signs in ten for each of the first two groups, and 0.5 eV for the third. By those, the first misses. Without GeO₂'s values, whose miss led us to change Ge's PAW file, the first group was 0.29 eV (26.6%) off, and the first misses. 49 more measured values have no calculated one. A measured peak's assignment to a bonding is itself often inferred, and some were measured on another shell, as Ga's and Ge's 3d. Of the shifts in the first two groups, In's 2 were 0.20 eV (41%) off, too small; Ga's 6 were 0.39 eV (55%) off, too small; O's 12 were 0.50 eV (32.1%) off. As a test of the frozen core, HSE06's shifts between gas molecules were set against all-electron ΔSCF in PySCF: F 1s was, on average over 9 shifts, 0.05 eV (3%) off, mostly too large; In 3d was, in one shift, within 0.01 eV (1%); Ga 2p was, on average over 2 shifts, 0.08 eV (5%) too large; O 1s was, on average over 15 shifts, 0.02 eV (1%) off. In r²SCAN, a cell of twice the area moved six shifts in three clean stacks by up to 0.04 eV (4% of a shift of 1 eV), and a 4 × 4 mesh of k-points by up to 0.01. A shift between two layers includes this model's interface dipole. Its error can only be judged from the band offsets, which have the functional's own error too. In our DFT code's HSE06 its barrier for holes from amorphous InGaZnO₄ into amorphous SiO₂, as a mean over its interfaces, is 0.81 eV (51%) under one laboratory's measurement. Over this study's defects the size checks average 0.02, 0.03 and 0.07 eV at charges 0, ±1 and ±2 (about 9, 3 and 6% of the initial-state changes), though far-reaching forms have none. At ±3 and ±4, where few have one, the correction for the defect's images averages 0.4 eV (25%). No higher charge has one, so those are the least sure. ", "notes": ["With the defect in charge +1, 4 bonds beyond the defect's own atoms have formed or broken, so the changes include a rearrangement of the stack."], "conventions": "A shift is positive where the binding energy is higher, and counts from a layer's mean line in the clean stack: In 3d, Ga 2p and O 1s from that of the amorphous InGaZnO₄. A mean line is that of the layer's regular inner atoms, with their mean initial state and the mean screening of up to three of them. A shift's initial-state part is that of the core's Kohn–Sham level in the ground state, and its final-state part is the rest, which comes from how the hole is screened. Each binding energy is calculated as a difference from the same line in a gas, and put on an absolute scale by the measured F 1s at 694.23 eV in HF (as given in Huang, J. Chem. Theory Comput., 20, 7990, 2024) and O 1s at 539.9 eV in H₂O (as given in Huang, J. Chem. Theory Comput., 20, 7990, 2024). A shift uses no measured value. The valence edge of amorphous InGaZnO₄ is its bulk's, at the layer's middle in the clean stack, in each functional's own bands, and a crystal's includes spin–orbit coupling. Its distance from this cell's last filled level is our DFT code's, with r²SCAN's for PBEsol. A measurement from the Fermi level is higher by that level's height over the edge. An IAO charge is an atom's charge in our DFT code's intrinsic atomic orbitals, in HSE06, without the hole. Atoms keep their numbers in the clean stack. A depth counts from the plane that divides two layers, which an interface's own atoms can lie on either side of. Interface 1 is amorphous InGaZnO₄ under amorphous SiO₂. Interface 2 is amorphous InGaZnO₄ over amorphous SiO₂. Added atoms follow the last. A change is an atom's binding energy with the defect, less its own in the clean stack. Places in Å count from the defect's centre, with z across the layers.", "mean_lines_of_the_clean_stack": [{"line": "In 3d", "layer": "amorphous InGaZnO₄", "inner_atoms": 8, "of_which_a_hole_counts_in_the_mean": 3, "shift_eV": "the zero", "In 3d binding energy from the valence edge of amorphous InGaZnO₄, less that of gaseous InCl₃ from the vacuum, eV": {"HSE06": -11.27, "r²SCAN": -10.46, "PBEsol": -10.17}, "standard_deviation_of_their_initial_state_shifts_in_PBEsol_eV": 0.14, "slope_of_the_layer's_initial_state_shifts_along_z_in_PBEsol_eV_per_nm": -0.1, "part of the line that is screening by the other layers, in the continuum model, eV": 0.06}, {"line": "Ga 2p", "layer": "amorphous InGaZnO₄", "inner_atoms": 13, "of_which_a_hole_counts_in_the_mean": 3, "shift_eV": "the zero", "Ga 2p binding energy from the valence edge of amorphous InGaZnO₄, less that of gaseous GaCl₃ from the vacuum, eV": {"HSE06": -11.17, "r²SCAN": -10.38, "PBEsol": -10.08}, "standard_deviation_of_their_initial_state_shifts_in_PBEsol_eV": 0.16, "slope_of_the_layer's_initial_state_shifts_along_z_in_PBEsol_eV_per_nm": -0.1, "part of the line that is screening by the other layers, in the continuum model, eV": 0.05}, {"line": "O 1s", "layer": "amorphous InGaZnO₄", "inner_atoms": 48, "of_which_a_hole_counts_in_the_mean": 3, "shift_eV": "the zero", "O 1s binding energy from the valence edge of amorphous InGaZnO₄, eV": {"HSE06": 527.8, "r²SCAN": 528.65, "PBEsol": 529.04}, "standard_deviation_of_their_initial_state_shifts_in_PBEsol_eV": 0.29, "slope_of_the_layer's_initial_state_shifts_along_z_in_PBEsol_eV_per_nm": -0.1, "part of the line that is screening by the other layers, in the continuum model, eV": 0.04}, {"line": "O 1s", "layer": "amorphous SiO₂", "inner_atoms": 37, "of_which_a_hole_counts_in_the_mean": 3, "shift_eV": {"HSE06": 1.6, "r²SCAN": 1.64, "PBEsol": 1.53}, "O 1s binding energy from the valence edge of amorphous InGaZnO₄, eV": {"HSE06": 529.41, "r²SCAN": 530.29, "PBEsol": 530.57}, "standard_deviation_of_their_initial_state_shifts_in_PBEsol_eV": 0.22, "slope_of_the_layer's_initial_state_shifts_along_z_in_PBEsol_eV_per_nm": 0.53, "part of the line that is screening by the other layers, in the continuum model, eV": -0.09}], "the_same_atoms_in_the_clean_stack": [{"atom": "In30", "place": "0.1 Å into the amorphous SiO₂ from interface 1", "bonds_angstrom": {"O107": 1.995, "O127": 2.078, "O123": 2.137, "O176": 2.194, "O202": 2.325}, "iao_charge": 1.3, "In 3d shift, eV": {"HSE06": 0.06, "r²SCAN": 0.06, "PBEsol": 0.05}, "parts_of_PBEsol's_shift_eV": {"initial_state": -0.22, "final_state": 0.27}}, {"atom": "Ga14", "place": "2.6 Å into the amorphous InGaZnO₄ from interface 1", "bonds_angstrom": {"O130": 1.831, "O61": 1.84, "O123": 1.844, "O72": 1.894}, "iao_charge": 1.07, "Ga 2p shift, eV": {"HSE06": -0.22, "r²SCAN": -0.21, "PBEsol": -0.18}, "parts_of_PBEsol's_shift_eV": {"initial_state": -0.21, "final_state": 0.03}}, {"atom": "O202", "place": "1.5 Å into the amorphous InGaZnO₄ from interface 1", "bonds_angstrom": {"Si157": 1.641, "In25": 2.092, "In30": 2.325}, "bond_angles_degrees": [90, 91, 126], "iao_charge": -0.91, "O 1s shift, eV": {"HSE06": -0.15, "r²SCAN": -0.14, "PBEsol": -0.21}, "parts_of_PBEsol's_shift_eV": {"initial_state": -0.79, "final_state": 0.58}}], "with_the_defect": [{"charge": "+1", "net_spin_moment_mu_B": 0, "Fermi levels at which our DFT code's HSE06 has it lowest of the charges that stayed at the defect, in eV over the valence edge of amorphous InGaZnO₄ where that layer comes nearest, in a gap of 2.62 eV": [0.0, 2.62], "place": "1.3 Å into the amorphous InGaZnO₄ from interface 1", "new_bonds_angstrom": {"Ga14–F246": 1.9, "In25–F246": 2.19, "In28–O212": 2.34, "Zn54–O108": 2.22}, "broken_bonds_angstrom": {"In28–O223": 2.82, "Zn54–O61": 2.83}, "atoms_with_a_hole": [{"atom": "F246", "which": "added", "place": "1.3 Å into the amorphous InGaZnO₄ from interface 1", "bonds_angstrom": {"Ga14": 1.901, "In25": 2.187}, "bond_angles_degrees": [115], "iao_charge": -0.52, "F 1s binding energy from the valence edge of amorphous InGaZnO₄, eV": {"HSE06": 682.85, "r²SCAN": 683.74, "PBEsol": 683.81}}, {"atom": "In30", "which": "3.0 Å from the defect's centre", "place": "0.4 Å into the amorphous SiO₂ from interface 1", "bonds_angstrom": {"O107": 1.952, "O127": 2.042, "O176": 2.163, "O202": 2.186}, "iao_charge": 1.35, "In 3d shift, eV": {"HSE06": 0.97, "r²SCAN": 0.94, "PBEsol": 0.86}, "parts_of_PBEsol's_shift_eV": {"initial_state": 0.57, "final_state": 0.29}, "change_eV": {"HSE06": 0.91, "r²SCAN": 0.88, "PBEsol": 0.81}, "parts_of_PBEsol's_change_eV": {"initial_state": 0.79, "final_state": 0.02}}, {"atom": "Ga14", "which": "bonded to the added F", "place": "2.7 Å into the amorphous InGaZnO₄ from interface 1", "bonds_angstrom": {"O61": 1.791, "O130": 1.806, "O72": 1.853, "F246": 1.901}, "iao_charge": 1.15, "Ga 2p shift, eV": {"HSE06": 0.54, "r²SCAN": 0.52, "PBEsol": 0.48}, "parts_of_PBEsol's_shift_eV": {"initial_state": 0.34, "final_state": 0.14}, "change_eV": {"HSE06": 0.77, "r²SCAN": 0.73, "PBEsol": 0.66}, "parts_of_PBEsol's_change_eV": {"initial_state": 0.55, "final_state": 0.11}}, {"atom": "O202", "which": "2.9 Å from the defect's centre", "place": "1.2 Å into the amorphous InGaZnO₄ from interface 1", "bonds_angstrom": {"Si157": 1.668, "In25": 2.087, "In30": 2.186}, "bond_angles_degrees": [91, 114, 125], "iao_charge": -0.88, "O 1s shift, eV": {"HSE06": 0.77, "r²SCAN": 0.75, "PBEsol": 0.63}, "parts_of_PBEsol's_shift_eV": {"initial_state": 0.03, "final_state": 0.6}, "change_eV": {"HSE06": 0.92, "r²SCAN": 0.88, "PBEsol": 0.84}, "parts_of_PBEsol's_change_eV": {"initial_state": 0.82, "final_state": 0.02}}], "near_atoms_angstrom": {"F246": [0.0, 0.0, 0.0], "Ga14": [0.17, 1.24, -1.43], "In25": [-0.11, -2.1, -0.61], "O61": [-1.56, 1.26, -1.9], "O243": [2.48, 0.77, 1.11], "O72": [1.16, 0.25, -2.64], "O202": [-2.07, -2.06, 0.1], "O130": [1.18, 2.61, -0.84], "In30": [-2.4, -0.6, 1.69], "Zn53": [2.91, -0.91, 0.11], "O184": [0.41, -2.62, 1.51], "O83": [1.9, -2.15, -1.05], "O203": [-1.14, -1.43, -2.49], "O107": [-1.31, 0.46, 2.92], "O244": [1.36, -0.69, 3.0], "Si174": [1.99, 0.74, 2.65], "Zn56": [0.73, 3.17, 1.07]}, "PBEsol's initial-state changes of the near atoms' lines, with no hole, eV": {"Ga14 2p": 0.55, "In25 3d": 0.43, "O61 1s": -0.02, "O243 1s": 0.23, "O72 1s": 0.3, "O202 1s": 0.82, "O130 1s": 0.42, "In30 3d": 0.79, "Zn53 2p": 0.06, "O184 1s": 0.27, "O83 1s": 0.18, "O203 1s": 0.2, "O107 1s": 0.63, "O244 1s": 0.24, "Si174 2p": 0.26, "Zn56 2p": 0.32}}], "agreement_of_the_functionals_on_the_changes": {"margin": 0.1, "all methods": {"on_each_atom's_sign": {"agree": 3, "disagree": 0}, "on_each_pair's_order": {"agree": 2, "disagree": 0, "too_close_to_tell": 1}}, "r²SCAN against HSE06": {"on_each_atom's_sign": {"agree": 3, "disagree": 0}, "on_each_pair's_order": {"agree": 2, "disagree": 0, "too_close_to_tell": 1}, "mean_difference": -0.0367, "mean_absolute_difference_as_percent_of_the_mean_size": 4.2, "mean_absolute_difference_in_changes_between_atoms_as_percent_of_their_mean_size": 6.7}, "PBEsol against HSE06": {"on_each_atom's_sign": {"agree": 3, "disagree": 0}, "on_each_pair's_order": {"agree": 2, "disagree": 0, "too_close_to_tell": 1}, "mean_difference": -0.0967, "mean_absolute_difference_as_percent_of_the_mean_size": 11.2, "mean_absolute_difference_in_changes_between_atoms_as_percent_of_their_mean_size": 20.0}}, "median minutes for one hole on 32 CPUs, with each functional starting from the last one's orbitals": {"PBEsol": 8.8, "r²SCAN": 7.2, "HSE06": 71.1}, "run_times": ["single points of the ground state in VASP, in PBEsol, then r²SCAN, then HSE06, 2 runs (245 atoms): 4,713 to 6,364 s each on 32 vCPUs (AMD EPYC, Intel Xeon).", "single points with a core hole in VASP, in PBEsol, then r²SCAN, then HSE06, 19 runs (245 atoms): 3,908 to 8,975 s each on 32 vCPUs (AMD EPYC, Intel Xeon)."]}